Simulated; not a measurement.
{"film": "amorphous InGaZnO₄", "defect": "one H in an oxygen vacancy", "method": "Plane-wave PAW DFT in VASP 6.6.1, with the potentials In_d, Ga_d_GW, Zn, O and H, at 450 eV, in a periodic amorphous cell of about 72 metal atoms, made self-consistent at the one k-point (¼, ¼, ¼). Each run begins with a rough one in PBEsol, which in a charged cell gives a BRMIX warning, as it starts from neutral atoms. Every run is a single point at a structure that r²SCAN relaxed in our DFT code, in a cell that a learned potential had quenched. A defect's structure is a minimum from a search about one site. It needn't be the lowest there, nor its charge the stable one. The cell has one defect for about 100 O, and a uniform background cancels any charge. Its O are matched to the perfect film's by the least movement, which also names any vacant site, and a distance from the defect is from the nearest of that site and its H. r²SCAN and LAK are meta-GGAs, and HSE06 is a screened hybrid. A hyperfine coupling, as ESR or ENDOR sees it, is between the cell's one unpaired electron and a nucleus, with the atoms at rest, scalar relativity and no spin–orbit coupling. It has an isotropic (Fermi contact) part and a dipolar one, and its principal values include both. The core's polarisation is included for O, and left out for the metals. The nuclear g-factors are 5.586 for ¹H, −0.758 for ¹⁷O, 1.231 for ¹¹⁵In, 1.344 for ⁶⁹Ga and 0.350 for ⁶⁷Zn, from PySCF's table. An atom's spin is that within its own sphere, so the atoms' spins add up to less than one, and H's small sphere holds only about 37% of a neutral H atom's. The spread is the share of the atoms over which the spin lies, by the participation ratio of their spins' sizes. The pattern's standard deviation is that in field of all the ESR lines together, resolved splittings included, from the couplings of all the cell's In, Ga and H, taken as those isotopes, over all directions, at a g of 2 and in a much greater field. It isn't one line's width, and where one nucleus gives most of it, ESR may see separate lines. In, Ga and Zn count as bonded to O within 2.65, 2.35 and 2.5 Å, and to H within 2.45, 2.2 and 2.25, and H to O within 1.3.", "film's_making": "The film is modelled by 8 cubic, periodic and stoichiometric cells of 168 atoms, with no surface and no hydrogen of their own. A learned potential cooled each from a melt, at 10 K/ps from 1,900 to 700 K, at no pressure. r²SCAN relaxed the cells to zero pressure, though a cube keeps a shear stress of about 1 GPa, and aged them: it put a vacancy (neutral, and +2) or a proton at each O, or a hydride beside each metal atom, relaxed, undid that and relaxed again, and kept any form that was over 0.04 eV lower with no O–O or metal–metal bond. A wider search can still find lower ones. A sputtered or ALD film isn't made so, and its structure may differ.", "known_errors": "Such a form is almost never the stable one, and many sites have none. Of about 2,100, 99% lay over the mean of the two neighbouring charges in HSE06, and a neutral H atom by 1.7 to 3.2 eV. In eight small radicals in r²SCAN, each element's largest principal values were on average within 3% of those of PySCF with all electrons. In another, whose spin lies in a p orbital of O, r²SCAN's isotropic part there was 50% too large, and HSE06's 4%. At a Zn with spin in its d shell, the core's term that is left out can exceed the isotropic coupling. In six defects' cells in r²SCAN, four k-points moved the largest isotropic coupling by at most 3%, though in three the gap closed, so a larger cell, which wasn't tried, might not hold the electron so. LAK's and HSE06's values are at r²SCAN's structure, and would differ at their own. No second code has repeated a film.", "lab_check": "Against the largest principal values at ten nuclei, of interstitial Zn in ZnSe, H in CaF₂, muonium in MgO and the radicals ZnH, GaO and InO, HSE06's median miss was 5%, with eight within 30%, which passes our bars of 15% and three quarters. r²SCAN's was 5%, and LAK's 6%. But the only Ga and In among them, in GaO and InO, were 46 and 68% too small in HSE06, 30 and 44% in r²SCAN, and 10 and 12% in LAK. We found no measured coupling of a vacancy, or in a film.", "series": "Hyperfine couplings: single H atoms in oxygen vacancies in amorphous InGaZnO₄", "cell": {"name": "cell 4, site 102", "atoms_with_no_defect": "In24 Ga24 Zn24 O96", "side_Å": 12.96, "film's_density_g/cm³": 5.84}, "charge": "0", "hydrogen_is": "H on metal", "metals_about_the_vacant_site_in_the_perfect_film": "Ga2Zn2", "atoms_within_4_Å_of_the_defect_or_described_below,_by_their_numbers_in_this_cell,_xyz_in_Å": "the vacant site: 0.43 -0.15 0.10; H 167: 0.00 0.00 0.00; Zn 49: -1.37 0.46 0.83; Zn 52: 0.80 0.77 -1.28; Ga 24: 1.52 -2.03 0.09; O 76: 1.69 -1.10 -1.43; Ga 30: 1.40 0.28 2.20; O 123: 2.40 -1.01 1.34; O 124: -0.18 1.24 2.15; O 99: 0.22 -2.81 1.15; O 72: -0.54 1.84 -2.32; O 126: -2.87 1.08 -0.07; O 115: -2.61 -1.01 1.49; O 81: 2.06 2.29 -1.14; Zn 69: 0.65 -2.05 -2.75; O 89: -0.76 -2.94 -1.87; Zn 68: -1.70 -2.69 1.63; O 134: 2.65 1.59 2.31; O 103: 0.56 -0.25 -3.65; O 155: -2.42 -0.50 -2.92; O 85: 1.25 -0.61 3.85; Ga 46: -1.28 0.73 -3.59; In 9: -3.92 -0.72 -0.18; In 0: 2.55 -4.76 -0.67; In 23: 6.01 -5.53 -2.34", "about_this_form": ["A wider search in r²SCAN has since found a lower form at this site and charge."], "electrons": "one more than O²⁻, OH⁻, H⁻ and H₂ need", "spin's_spread": {"r²SCAN": 0.053, "LAK": 0.053, "HSE06": 0.047}, "atom_with_the_most_spin_in_its_sphere": {"r²SCAN": "In 0", "LAK": "In 0", "HSE06": "In 0"}, "nuclei,_which_are_any_H_and_the_atoms_with_the_most_spin_or_contact_density": [{"nucleus": "¹H of atom 167", "neighbours_(and_how_many_O_each_metal_has)": "Zn at 1.67 Å (3 O), Zn at 1.70 Å (3 O); nearest O at 2.47 and 2.49 Å", "spin_in_s,_p_and_d": {"r²SCAN": "0.003 0.000 0.000", "LAK": "0.003 0.000 0.000", "HSE06": "0.002 0.000 0.000"}, "isotropic_coupling_MHz": {"r²SCAN": 13.5, "LAK": 11.4, "HSE06": 9.3}, "principal_values_MHz": {"r²SCAN": [12.1, 12.9, 15.5], "LAK": [10.0, 10.8, 13.5], "HSE06": [7.9, 8.6, 11.4]}}, {"nucleus": "¹¹⁵In of atom 0", "neighbours": "O at 2.08, 2.12, 2.14 and 2.20 Å; nearest metal Ga at 3.01 Å", "from_the_defect_Å": 5.13, "in_the_perfect_film": "O at 2.05, 2.11, 2.11, 2.25 and 2.32 Å; nearest metal Zn at 3.12 Å", "moved_from_there_Å": 0.25, "spin_in_s,_p_and_d": {"r²SCAN": "0.045 0.065 0.017", "LAK": "0.045 0.072 0.015", "HSE06": "0.054 0.068 0.017"}, "isotropic_coupling_MHz": {"r²SCAN": 1331, "LAK": 1299, "HSE06": 1437}, "principal_values_MHz": {"r²SCAN": [1253, 1259, 1482], "LAK": [1216, 1220, 1462], "HSE06": [1353, 1357, 1601]}}, {"nucleus": "⁶⁹Ga of atom 24", "neighbours": "O at 1.79, 1.84 and 1.85 Å; nearest metal Zn at 2.97 Å", "from_the_defect_Å": 2.17, "in_the_perfect_film": "O at 1.83, 1.84, 1.84 and 1.88 Å; nearest metal Ga at 2.77 Å", "moved_from_there_Å": 0.32, "spin_in_s,_p_and_d": {"r²SCAN": "0.035 0.072 0.020", "LAK": "0.035 0.071 0.019", "HSE06": "0.036 0.075 0.021"}, "isotropic_coupling_MHz": {"r²SCAN": 654, "LAK": 647, "HSE06": 648}, "principal_values_MHz": {"r²SCAN": [597, 607, 757], "LAK": [587, 594, 759], "HSE06": [591, 599, 754]}}, {"nucleus": "¹⁷O of atom 76", "neighbours_(and_how_many_O_each_metal_has)": "Ga at 1.79 Å (3 O), Zn at 1.93 Å (4 O), Zn at 2.08 Å (3 O)", "from_the_defect_Å": 2.2, "in_the_perfect_film": "Ga at 1.83 Å (4 O), Zn at 2.06 Å (4 O), Zn at 2.07 Å (4 O), In at 2.32 Å (5 O)", "moved_from_there_Å": 1.66, "spin_in_s,_p_and_d": {"r²SCAN": "0.004 0.078 0.000", "LAK": "0.005 0.083 0.000", "HSE06": "0.004 0.073 0.000"}, "isotropic_coupling_MHz": {"r²SCAN": -37.5, "LAK": -41.5, "HSE06": -34.0}, "principal_values_MHz": {"r²SCAN": [-21.5, -22.4, -68.5], "LAK": [-26.2, -26.6, -71.6], "HSE06": [-18.5, -19.5, -63.8]}}, {"nucleus": "¹⁷O of atom 99", "neighbours_(and_how_many_O_each_metal_has)": "Ga at 1.85 Å (3 O), Zn at 1.91 Å (3 O), Zn at 1.98 Å (4 O)", "from_the_defect_Å": 2.87, "in_the_perfect_film": "Ga at 1.84 Å (4 O), Zn at 1.90 Å (3 O), Zn at 1.98 Å (4 O)", "moved_from_there_Å": 0.11, "spin_in_s,_p_and_d": {"r²SCAN": "0.006 0.057 0.000", "LAK": "0.006 0.059 0.000", "HSE06": "0.006 0.054 0.000"}, "isotropic_coupling_MHz": {"r²SCAN": -49.5, "LAK": -51.7, "HSE06": -49.0}, "principal_values_MHz": {"r²SCAN": [-37.9, -38.2, -72.3], "LAK": [-40.3, -40.9, -73.8], "HSE06": [-37.8, -37.8, -71.4]}}, {"nucleus": "⁶⁷Zn of atom 68", "neighbours": "O at 1.91, 1.97, 1.98 and 2.02 Å; nearest metal Zn at 2.98 Å", "from_the_defect_Å": 3.57, "in_the_perfect_film": "O at 1.92, 1.97, 1.98 and 2.01 Å; nearest metal Zn at 2.96 Å", "moved_from_there_Å": 0.03, "spin_in_s,_p_and_d": {"r²SCAN": "0.003 0.004 0.003", "LAK": "0.003 0.004 0.003", "HSE06": "0.003 0.004 0.002"}, "isotropic_coupling_MHz": {"r²SCAN": 13.3, "LAK": 12.5, "HSE06": 11.8}, "principal_values_MHz": {"r²SCAN": [11.9, 12.6, 15.5], "LAK": [11.1, 11.7, 14.6], "HSE06": [10.6, 11.1, 13.6]}}, {"nucleus": "¹¹⁵In of atom 23", "neighbours": "O at 2.10, 2.11, 2.14, 2.19, 2.24 and 2.34 Å; nearest metal Ga at 2.94 Å", "from_the_defect_Å": 8.13, "in_the_perfect_film": "O at 2.04, 2.14, 2.15, 2.18, 2.22 and 2.45 Å; nearest metal Ga at 2.95 Å", "moved_from_there_Å": 0.12, "spin_in_s,_p_and_d": {"r²SCAN": "0.002 0.001 0.001", "LAK": "0.002 0.001 0.001", "HSE06": "0.002 0.001 0.001"}, "isotropic_coupling_MHz": {"r²SCAN": 69.0, "LAK": 57.4, "HSE06": 56.2}, "principal_values_MHz": {"r²SCAN": [66.8, 66.9, 73.5], "LAK": [55.0, 55.1, 62.2], "HSE06": [53.9, 54.0, 60.6]}}], "ESR_pattern's_standard_deviation_mT": {"whole": {"r²SCAN": 139.8, "LAK": 136.5, "HSE06": 150.3}, "without_the_nucleus_that_adds_most": {"r²SCAN": 27.5, "LAK": 26.8, "HSE06": 26.8}}, "run_times": ["r²SCAN single point with spin, and hyperfine couplings, in VASP (168 atoms): 2,491 s on 16 vCPUs (AMD EPYC).", "LAK single point with spin, and hyperfine couplings, in VASP (168 atoms): 2,181 s on 16 vCPUs (Intel Xeon).", "HSE06 single point with spin, and hyperfine couplings, in VASP (168 atoms): 5,323 s on 32 vCPUs (AMD EPYC)."]}